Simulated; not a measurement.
{"formula": "RbTlI2", "space_group": "P4/mmm", "property": "relaxed structure and formation energy", "method": {"name": "r²SCAN+rVV10", "program": "our DFT code"}, "notes": ["A learned potential took the relaxation's first steps, and DFT finished it. No distortion of lower symmetry was looked for, except any that an order of spins or orbitals brings, so the crystal may be unstable against one.", "The values with spin–orbit coupling rest on a further run, with no atom moved. All the others leave it out. In our tests on six compounds, our DFT code and VASP differed by 0.01 eV per atom on average in the coupling's effect on the formation energy.", "The hull is built from a list of measured and predicted phases of these elements, in the same method. Most of those were relaxed by a learned potential and then loosely by DFT, which in a few left the potential's cell as it was.", "Without spin–orbit coupling, which lowers free atoms of Tl, Pb, Bi and Po, the cohesive energy is too high.", "The formation energy is relative to bcc Rb, hcp Tl and solid I₂.", "Without spin–orbit coupling, the gap in r²SCAN+rVV10 of a halide of Tl or Pb is typically about 10% too narrow.", "With spin–orbit coupling a gap in r²SCAN+rVV10 is usually too narrow, so it needn't be nearer the real one than the gap without."], "values": {"formation_energy_eV_per_atom": -1.208, "energy_above_hull_meV_per_atom": 9, "cohesive_energy_eV_per_atom": 2.73, "band_gap_eV": 2.33, "gap_is_direct": false, "least_direct_gap_eV": 2.61, "density_g_per_cm3": 5.82, "volume_Å3_per_atom": 38.81, "magnetic_order": "none", "formation_energy_with_spin_orbit_eV_per_atom": -1.157, "band_gap_with_spin_orbit_eV": 1.76, "least_direct_gap_with_spin_orbit_eV": 1.9, "dimensions_of_bonding": 3, "is_polar": false, "nearest_neighbours_Å": {"Rb–I": 3.69, "Tl–I": 3.69}, "neighbours": {"Rb": "8 I at 3.69 Å, 4 Tl at 4.26 Å and 2 Rb at 4.28 Å [RbI₈ cube]", "Tl": "8 I at 3.69 Å, 4 Rb at 4.26 Å and 2 Tl at 4.28 Å [TlI₈ cube]", "I": "4 Rb at 3.69 Å and 4 Tl at 3.69 Å"}, "lowest_mixture_of_other_formulas": [{"formula": "RbI", "space_group": "Fm-3m", "share_of_atoms": 0.5, "formation_energy_eV_per_atom": -1.71, "structure_is_from": "the Materials Project"}, {"formula": "TlI", "space_group": "Cmcm", "share_of_atoms": 0.5, "formation_energy_eV_per_atom": -0.724, "structure_is_from": "the Materials Project"}], "energy_above_that_mixture_meV_per_atom": 9}, "structure": {"cell": {"a": 6.024, "c": 4.278}, "sites": [["Rb", "1a", 0, 0, 0], ["Tl", "1c", 0.5, 0.5, 0], ["I", "2e", 0, 0.5, 0.5]], "relaxed_in": "r²SCAN+rVV10", "before_relaxation": {"source": "a calculated one from the Alexandria database", "space_group": "P4/mmm", "cell": {"a": 6.165, "c": 4.376}, "sites": [["Rb", "1a", 0, 0, 0], ["Tl", "1c", 0.5, 0.5, 0], ["I", "2e", 0, 0.5, 0.5]]}}, "notes_on_the_results": {"notes": ["Through its 8 I, Tl shares faces with 2 Tl, edges with 4 Tl, and corners with 8 Tl. That count leaves out Rb.", "Another structure of this formula, one from OQMD in space group P4/mmm too but with its atoms arranged differently, lies 8 meV per atom above the crystal.", "No moments survive from a start with parallel spins.", "The band gap is indirect, from M to Z. The least direct gap lies at Z."], "on_the_method": {"known_error": "On compounds with a large volume per atom in our tests, it missed measured formation enthalpies by 0.06 eV per atom and volumes by 1.7% on average. Its competing phases and elements may have used any of our builds. Put on one zero, their energies agreed within 0.13 meV per atom in nine of ten, but about one magnetic run in fifty ended in another state."}}, "run_times": {"relaxation_and_ground_state": ["The learned potential PET-MAD, first guess at the structure, which DFT may not use (4 atoms): 10 s on 4 vCPUs (AMD EPYC).", "Our DFT code, r²SCAN+rVV10 single point, 2 runs (4 atoms): 5 s (48 k-points) and 6 s (54 k-points, spin-polarised) on 4 vCPUs (Intel Xeon).", "Our DFT code, r²SCAN+rVV10 relaxation, 2 runs (4 atoms, 5 steps): 9 s (54 k-points) and 14 s (216 k-points) on 4 vCPUs (Intel Xeon).", "Our DFT code, r²SCAN+rVV10 single point with band energies, 3 runs (4 atoms, 54 k-points): from 5 s (bands at 12 k-points) to 7 s (bands at 57 k-points) on 4 vCPUs (Intel Xeon), summing to 18 s.", "Our DFT code, r²SCAN+rVV10+SOC single point with band energies (4 atoms, 48 k-points, bands at 9 k-points): 6 s on 4 vCPUs (Intel Xeon).", "Our DFT code, r²SCAN+rVV10+SOC single point with band energies (4 atoms, 48 k-points, with a search for the band edges over many further k-points): 5 s on 16 vCPUs (Intel Xeon).", "Together these used 5.9 vCPU-minutes."]}}